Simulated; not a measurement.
{"formula": "CuIn3P2Te2", "space_group": "P-4m2", "property": "point defect", "of": {"defect": "Sn on In's site", "site": ["In", "1d", 0, 0, 0.5]}, "method": {"name": "DD-RSH-CAM supercell at one k-point, with the atoms held where r²SCAN+rVV10 left them after a search in PBEsol, and corrected for its size", "program": "VASP 6.6.1, with our DFT code for the band gap and the permittivities, and pydefect 0.10.1 for the correction", "known_error": "Seventeen donors' levels were 0.19 eV from measured ones on average, but the six deeper than 0.1 eV were 0.4 off and the worst 1.7."}, "notes": ["Those differ slightly, which adds to the error of any difference between the runs, and can by itself fail a check.", "Charges from +1 to −1 were calculated, in a supercell of 48 atoms whose images lie 9.5 Å apart. There, at one mean-value k-point, away from Γ, VASP relaxed 13 defect structures with PBEsol, and then, with r²SCAN+rVV10, the best at each charge that the defect held. A relaxation stops, often at its first step in the second functional, once it is predicted to gain under 4 meV more in the first or 8 meV in the second, and that gain is counted. One that runs out of steps may have up to 50 meV left. The size correction (after Kumagai and Oba) uses a static permittivity of 12.0 to 12.2 by axis, from our DFT code's perturbation theory with r²SCAN. That functional gives this crystal a direct gap of only 0.32 eV, so the permittivity is a rough one, from a coarse k-mesh that avoids the points of high symmetry. Of two sites it is on the one that is lowest at a charge of +1, by 0.04 eV in PBEsol. Its other charges were started only there, and on another site its levels may differ.", "Only the nearest neighbours are listed, so longer bonds may be left out.", "A shallow level's depth isn't the hybrid's own, since the model takes its mass and permittivity from the study in r²SCAN.", "The remaining notes are on the crystal's structure and ground state.", "The ground state's two gaps alone don't show whether spin–orbit coupling has inverted the bands.", "r²SCAN+rVV10 puts Cu's and Ag's filled d levels too high, so such a compound's gap is typically 0.6 to 1.1 eV too narrow, and can close.", "With spin–orbit coupling a gap in r²SCAN+rVV10 is usually too narrow, unless the bands are inverted, so it needn't be nearer the real one than the gap without."], "structure": {"cell": {"a": 4.262, "c": 12.137}, "sites": [["Cu", "1a", 0, 0, 0], ["In", "1d", 0, 0, 0.5], ["In", "2f", 0.5, 0.5, 0.2639], ["P", "2g", 0, 0.5, 0.3817], ["Te", "2g", 0, 0.5, 0.8845]], "relaxed_in": "r²SCAN+rVV10", "starting_structure": "a calculated one, made by putting other elements into a structure from the Materials Project or the Crystallography Open Database and relaxing it with the learned potential PET-OMat"}, "values": {"host_band_gap_eV": 0.97, "stable_charges": [1, 0], "transition_levels": [{"charges": "+1/0", "above_valence_band_eV": 0.97, "below_conduction_band_eV": 0.0, "kind": "shallow donor"}]}, "ground_state": {"method": "r²SCAN+rVV10", "program": "our DFT code", "energy_above_hull_meV_per_atom": 12, "magnetic_order": "none"}, "notes_on_the_results": {"notes": ["VASP then ran DD-RSH-CAM on two of the defect's structures and on the perfect cell, with the atoms held. Those are the states that were stable in r²SCAN or might become so, and the hybrid hasn't tested any other charge. The valence-band top is the perfect cell's highest level, moved by r²SCAN's step from its k-point to the true top, and the gap of 1.0 eV is DD-RSH-CAM's by our DFT code. These values leave out spin–orbit coupling, which narrows the ground state's gap by 0.12 eV. DD-RSH-CAM's share of exact exchange falls from 100% at short range to 9% at long range, which is the inverse of the crystal's electronic permittivity, and is half way between at 0.4 Å. In our tests DD-RSH-CAM gives Cu₂O its measured gap, but makes those of CuCl, CuBr and CuI 0.5 to 0.8 eV too wide.", "As the Fermi level rises through the gap, the defect's charge goes from +1 to 0. (+1/0) is shallow: no deeper state of its electron was found, and a hydrogen-like model with a calculated band mass of 0.084 free-electron masses binds it by under 0.01 eV. No negative state was found to be stable in the gap.", "Counting from the valence-band top, the study from r²SCAN+rVV10's energies, in HSE06's gap of 0.8 eV, has (+1/0) shallow, under 0.01 eV from the conduction-band bottom by a hydrogen-like model.", "At a charge of +1, it has 4 P at 2.55 Å, where In had 4 P at 2.57 Å."]}, "run_times": {"this_property": ["Our DFT code, r²SCAN DFPT permittivity and Born charges with their ground state (8 atoms, 243 k-points, 1,944-point k-mesh for the density and further k-points of its own for the field's response): 49 s on 16 vCPUs (AMD EPYC).", "Our DFT code, RPA@r²SCAN dielectric matrix at one q-point with its ground state (8 atoms, 4 k-points, 920 empty bands, 150 eV screening cutoff): 20 s on 16 vCPUs (AMD EPYC).", "Our DFT code, DD-RSH-CAM single point, 2 runs (8 atoms, 147 k-points): 2.1 min each on 16 vCPUs (AMD EPYC).", "Our DFT code, DD-RSH-CAM's screened stand-in single point with band energies (8 atoms, 147 k-points, bands at 3 k-points): 3.3 min on 16 vCPUs (AMD EPYC).", "Our DFT code, r²SCAN single point, 2 runs (8 atoms): 10 s (50 k-points) and 14 s (243 k-points) on 4 vCPUs (AMD EPYC).", "Our DFT code, r²SCAN single point with band energies, 4 runs (8 atoms): from 10 s (147 k-points, bands at 4 k-points) to 25 s (100 k-points, bands at 78 k-points) on 4 vCPUs (AMD EPYC), summing to 58 s.", "Our DFT code, HSE06 single point with band energies (8 atoms, 147 k-points, bands at 3 k-points): 2.2 min on 16 vCPUs (AMD EPYC).", "Our DFT code, HSE06 single point (8 atoms, 147 k-points): 69 s on 16 vCPUs (AMD EPYC).", "Our DFT code, r²SCAN DFPT permittivity and Born charges with their ground state (8 atoms, 36 k-points): 4.1 min on 4 vCPUs (AMD EPYC).", "Our DFT code, r²SCAN DFPT Γ-point phonons with their ground state (8 atoms, 36 k-points): 12 min on 4 vCPUs (AMD EPYC).", "pydefect, finite-size charge corrections, 13 runs: 2 to 3 s each on 4 vCPUs (AMD EPYC), summing to 35 s.", "Its runs, timed or not, include those on the perfect crystal, and the semilocal search for the defect's structures."]}}